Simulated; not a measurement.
{"series": "Capture at the levels of Sn_In–O_i in bixbyite In₂O₃", "what_changes": "the charge", "about": "These values are gathered from the members' own records, and the series may have further members that aren't given here. A pair of members is compared in the methods that have both. The methods disagree on it if two put it in opposite orders, each by more than any stated margin, and it's otherwise too close to tell if one is within that margin. Signs are counted likewise. A percentage is null where the mean size is within the margin. Agreement between methods doesn't show that they're right.", "quantities": [{"quantity": "the level above the valence band, in eV", "methods_and_checks": ["DFT, in supercells of 120 to 224 sites, with the screened hybrid HSE06, r²SCAN with 1/ε∞ of exact exchange (DD-r²SCAN), the middle-range hybrid HISS and plain r²SCAN. Each has its own band edges and its own curves, along the line between the two charges' minima. A small v is a vacancy. HSE06's levels passed their lab check, missing 55 measured ones, mostly in Si, Ge and GaN, by 0.13 eV on average (10% of the gap), while HISS's and r²SCAN's failed it. HSE06's differences within a host missed by 0.14 eV, nearly their own mean size, its only three in oxides were about 0.4 eV too shallow, and no gate oxide or silicon nitride was checked."], "members": [{"member": "(+2/+1)", "note": "It lies on site 2 of In's 2 kinds (6 O at a mean 2.19 Å in the crystal). Its own record has further notes. It's outside the gap in r²SCAN.", "HSE06": 0.43, "DD-r²SCAN": 0.85, "HISS": 0.84, "r²SCAN": -0.22}, {"member": "(0/-1)", "note": "It lies on site 2 of In's 2 kinds (6 O at a mean 2.19 Å in the crystal). 0 is never the stable charge. Its own record has further notes.", "HSE06": 1.61, "DD-r²SCAN": 2.13, "HISS": 2.05, "r²SCAN": 0.98}], "agreement": {"margin": 0.03, "all methods": {"on_each_pair's_order": {"disagree": 0}}, "DD-r²SCAN against HSE06": {"on_each_member's_sign": {"disagree": 0}, "on_each_pair's_order": {"disagree": 0}, "mean_difference": 0.47, "mean_absolute_difference_as_percent_of_the_mean_size": 46.1, "mean_absolute_difference_in_changes_between_members_as_percent_of_their_mean_size": 8.5}, "HISS against HSE06": {"on_each_member's_sign": {"disagree": 0}, "on_each_pair's_order": {"disagree": 0}, "mean_difference": 0.425, "mean_absolute_difference_as_percent_of_the_mean_size": 41.7, "mean_absolute_difference_in_changes_between_members_as_percent_of_their_mean_size": 2.5}, "r²SCAN against HSE06": {"on_each_pair's_order": {"disagree": 0}, "mean_difference": -0.64, "mean_absolute_difference_as_percent_of_the_mean_size": 62.7, "mean_absolute_difference_in_changes_between_members_as_percent_of_their_mean_size": 1.7}}}, {"quantity": "the mean of the two charges' relaxation energies, in eV", "methods_and_checks": ["DFT, in supercells of 120 to 224 sites, with the screened hybrid HSE06, r²SCAN with 1/ε∞ of exact exchange (DD-r²SCAN), the middle-range hybrid HISS and plain r²SCAN. Each has its own band edges and its own curves, along the line between the two charges' minima. A small v is a vacancy. These missed their lab check: 20 in HSE06, mostly in GaN, were too large by 0.17 eV on average (53% of their mean), as an offset and not a factor, though changes within a host were good to 28%."], "members": [{"member": "(+2/+1)", "note": "It lies on site 2 of In's 2 kinds (6 O at a mean 2.19 Å in the crystal). Its own record has further notes. HSE06's, DD-r²SCAN's, HISS's and r²SCAN's rest on an extended curve.", "HSE06": 1.29, "DD-r²SCAN": 1.41, "HISS": 1.56}, {"member": "(0/-1)", "note": "It lies on site 2 of In's 2 kinds (6 O at a mean 2.19 Å in the crystal). 0 is never the stable charge. Its own record has further notes.", "HSE06": 1.5, "DD-r²SCAN": 1.62, "HISS": 1.77, "r²SCAN": 1.12}]}, {"quantity": "the classical barrier to capturing an electron, in eV, where the level is in the gap and the curves give one under 2.5", "methods_and_checks": ["DFT, in supercells of 120 to 224 sites, with the screened hybrid HSE06, r²SCAN with 1/ε∞ of exact exchange (DD-r²SCAN), the middle-range hybrid HISS and plain r²SCAN. Each has its own band edges and its own curves, along the line between the two charges' minima. A small v is a vacancy. These missed their lab check: half of 16 in HSE06 were 0.12 to 2.3 eV where the measured activation energy is under 0.09, so a high one doesn't show that the real capture is slow."], "members": [{"member": "(+2/+1)", "note": "It lies on site 2 of In's 2 kinds (6 O at a mean 2.19 Å in the crystal). Its own record has further notes.", "HSE06": 0.07}, {"member": "(0/-1)", "note": "It lies on site 2 of In's 2 kinds (6 O at a mean 2.19 Å in the crystal). 0 is never the stable charge. Its own record has further notes.", "DD-r²SCAN": 0.04, "HISS": 0.05, "r²SCAN": 0.09}]}, {"quantity": "the classical barrier to capturing a hole, in eV, where the level is in the gap and the curves give one under 2.5", "methods_and_checks": ["DFT, in supercells of 120 to 224 sites, with the screened hybrid HSE06, r²SCAN with 1/ε∞ of exact exchange (DD-r²SCAN), the middle-range hybrid HISS and plain r²SCAN. Each has its own band edges and its own curves, along the line between the two charges' minima. A small v is a vacancy. These missed their lab check: half of 16 in HSE06 were 0.12 to 2.3 eV where the measured activation energy is under 0.09, so a high one doesn't show that the real capture is slow."], "members": [{"member": "(+2/+1)", "note": "It lies on site 2 of In's 2 kinds (6 O at a mean 2.19 Å in the crystal). Its own record has further notes. DD-r²SCAN's and HISS's rest on an extended curve.", "DD-r²SCAN": 0.04, "HISS": 0.07}, {"member": "(0/-1)", "note": "It lies on site 2 of In's 2 kinds (6 O at a mean 2.19 Å in the crystal). 0 is never the stable charge. Its own record has further notes. HSE06's, HISS's and r²SCAN's rest on an extended curve.", "r²SCAN": 0.03}]}]}